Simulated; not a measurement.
{"formula": "Ba2ZnInN", "space_group": "P2_1/m", "property": "relaxed structure and formation energy", "method": {"name": "r²SCAN+rVV10", "program": "dft"}, "notes": ["The hull is built from a list of measured and predicted phases of these elements, in the same method. Most of those were relaxed by a learned potential and then loosely by DFT, which in a few left the potential's cell as it was.", "The states at the Fermi level are averaged over about 0.1 eV.", "A label such as Ba1 counts that element's sites, in the structure's order.", "The formation energy is relative to bcc Ba, hcp Zn, fcc In and N₂ molecules.", "Our list of phases has no other structure of this formula, so none was compared."], "values": {"formation_energy_eV_per_atom": -0.512, "energy_above_hull_meV_per_atom": 87, "cohesive_energy_eV_per_atom": 3.23, "band_gap_eV": 0.0, "states_at_fermi_level_per_eV_per_atom": 0.48, "unenhanced_sommerfeld_coefficient_mJ_per_K2_per_mol_of_atoms": 1.12, "density_g_per_cm3": 5.37, "volume_Å3_per_atom": 28.98, "magnetic_order": "none", "dimensions_of_bonding": 3, "is_polar": false, "nearest_neighbours_Å": {"Zn–N": 1.92, "Ba–N": 2.67, "Zn–In": 2.74}, "neighbours": {"Ba1": "3 N (1 at 2.67 and 2 at 2.88 Å), 2 Zn at 3.34 Å and 3 In (2 at 3.64 and 1 at 3.80 Å)", "Ba2": "2 N at 2.77 Å (96° apart), 3 Zn (2 at 3.34 and 1 at 3.66 Å) and 2 In at 3.65 Å", "Zn": "1 N at 1.92 Å, 2 In at 2.74 Å and 5 Ba (4 at 3.34 and 1 at 3.66 Å)", "In": "2 Zn at 2.74 Å (98° apart) and 5 Ba (2 at 3.64, 2 at 3.65 and 1 at 3.80 Å)", "N": "1 Zn at 1.92 Å and 5 Ba (1 at 2.67, 2 at 2.77 and 2 at 2.88 Å) [NZnBa₅ octahedron, angles 86 to 97°]"}, "shortest_distances_of_other_pairs_Å": {"Ba–Ba": 3.83}, "lowest_mixture_of_other_formulas": [{"formula": "Ba2ZnN2", "space_group": "I4/mmm", "share_of_atoms": 0.423, "formation_energy_eV_per_atom": -0.662, "structure_is_from": "the Materials Project"}, {"formula": "Ba6In5N", "space_group": "R-3c", "share_of_atoms": 0.369, "formation_energy_eV_per_atom": -0.642, "structure_is_from": "the Materials Project"}, {"formula": "BaZn5", "space_group": "Cmcm", "share_of_atoms": 0.139, "formation_energy_eV_per_atom": -0.259, "structure_is_from": "the Materials Project"}, {"formula": "BaIn2", "space_group": "Imma", "share_of_atoms": 0.069, "formation_energy_eV_per_atom": -0.664, "structure_is_from": "the Materials Project"}], "energy_above_that_mixture_meV_per_atom": 87}, "structure": {"cell": {"a": 8.098, "b": 4.124, "c": 9.372, "beta": 112.2}, "sites": [["Ba", "2e", 0.1837, 0.25, 0.4697], ["Ba", "2e", 0.1891, 0.25, 0.8814], ["Zn", "2e", 0.5736, 0.25, 0.2482], ["In", "2e", 0.6562, 0.25, 0.7713], ["N", "2e", 0.83, 0.25, 0.3209]], "relaxed_in": "r²SCAN+rVV10", "before_relaxation": {"source": "a calculated one from the Alexandria database", "space_group": "P2_1/m", "cell": {"a": 8.188, "b": 4.155, "c": 9.751, "beta": 113.32}, "sites": [["Ba", "2e", 0.1882, 0.25, 0.4758], ["Ba", "2e", 0.1892, 0.25, 0.8784], ["Zn", "2e", 0.5689, 0.25, 0.2418], ["In", "2e", 0.667, 0.25, 0.7742], ["N", "2e", 0.8296, 0.25, 0.322]]}}, "notes_on_the_results": {"notes": ["DFT reaches this structure both by itself and after a learned potential has taken the relaxation's first steps. No distortion of lower symmetry was looked for, except any that an order of spins or orbitals brings, so the crystal may be unstable against one.", "Through its 3 N, Ba1 shares edges with 3 Ba, and corners with 6 Ba (Ba–N–Ba 92 to 174°). Through its 2 N, Ba2 shares an edge with 1 Ba, and corners with 6 Ba (Ba–N–Ba 96 to 174°). That count leaves out Zn and In.", "No lower state came from starting with parallel spins."], "on_the_method": {"known_error": "On compounds with a large volume per atom in our tests, it missed measured formation enthalpies by 0.06 eV per atom and volumes by 1.7% on average. Its competing phases and elements may have used any of our builds. Put on one zero, their energies agreed within 0.13 meV per atom in nine of ten, but about one magnetic run in fifty ended in another state."}}, "run_times": {"relaxation_and_ground_state": ["The learned potential PET-MAD, first guess at the structure, which DFT may not use (10 atoms): 14 s on 4 vCPUs (AMD EPYC).", "r²SCAN+rVV10 single point, 4 runs (10 atoms): from 16 s (120 k-points, light settings) to 32 s (32 k-points, spin-polarised) on 4 vCPUs (AMD EPYC), summing to 88 s.", "r²SCAN+rVV10 single point, 7 runs (10 atoms): from 10 s (288 k-points) to 33 s (300 k-points, spin-polarised) on 16 vCPUs (AMD EPYC), summing to 1.8 min.", "r²SCAN+rVV10 relaxation, 5 runs (10 atoms): from 12 s (60 k-points, 5 steps) to 39 s (140 k-points, spin-polarised, 7 steps) on 16 vCPUs (AMD EPYC), summing to 2.5 min.", "r²SCAN+rVV10 single point with band energies (10 atoms, 160 k-points, bands at 234 k-points): 15 s on 16 vCPUs (AMD EPYC).", "Together these used 79 vCPU-minutes."]}}